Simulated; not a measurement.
{"material": "amorphous Si₀.₆B₀.₄O₀.₇₂N₀.₇₂ on Ge", "family": "amorphous insulators on silicon, germanium and other cubic channels", "design": {"channel": "Ge", "host": "Si", "guest": "B", "share": 0.4, "nitrogen": 0.5}, "what": "one periodic stack of amorphous Si₀.₆B₀.₄O₀.₇₂N₀.₇₂ and Ge(001), with two interfaces", "formula": "B27Ge88N55O54Si40", "method": "A stack is periodic, with two abrupt interfaces on Ge(001), and has no native oxide, interlayer, hydrogen or fixed charge. The insulator has just enough extra anions to take the electrons of the faces' cut bonds. The insulator was melted and quenched between the faces by the learned potential PET-MAD, with every mass set to 25 u, under restraints that keep the channel whole, its back bonds free of anions, the anions apart and the film unpolarised. Then r²SCAN relaxed it for up to about eight steps at one k-point, with the channel's inner planes held, and lined up the two sides by the potentials at their atoms. The insulator's edges are medians over 6 cells of the glass alone, which PET-MAD quenched and r²SCAN relaxed. They are from PBE0 with 1/ε∞ of exact exchange, in one snapshot of PET-MAD's zero-point and 300 K vibrations. The channel's edges are HSE06's at r²SCAN's lattice, with the valence edge raised as spin–orbit coupling raises r²SCAN's. The code is our DFT code, but for the channel's lattice and spin–orbit shift and the glass's ε∞, which are VASP's.", "check_against_measurements": {"summary": "This method failed its check, against internal photoemission from one group on 12 channels and photoemission from seven groups on silicon. Between channels, a change in the insulator's conduction edge over the channel's valence edge was 0.68 eV off (root mean square), where 0.5 was allowed and predicting no change gives 0.70. A change of insulator was 0.69 eV off for electrons, against 0.64, and 0.87 for holes, against 0.92. Without silica, both were about twice as far off as predicting no change. Against internal photoemission, the conduction edges of insulators other than silica lay 0.5 eV too low on silicon, on average, and 0.5 eV too high on germanium. Barriers for holes were 0.7 eV too high on average, and Al₂O₃'s and HfO₂'s on silicon 0.9 to 2.3 eV too high. Nine of the alloy channels weren't compared, SiGe among them. The channel's gap, which the barrier for electrons subtracts, is unchecked, as are the density, the permittivity and the bonds.", "properties": {}}, "caveats": ["The potential feels no long-range field, and it sets where the ions near the interface end up, and so the interface's dipole. Melting eight pairs again in r²SCAN moved their mean barriers by up to 0.7 eV, and the standard errors leave that out.", "A stack has a gap if r²SCAN gives it over 0.3 eV at its one k-point. The others are averaged in, and the mean is unsound if they are the majority.", "By our own rule, a cell is partly crystallised if its cations' strongest Bragg peak is over half a perfect crystal's. Glassy ones have 0.15 to 0.4 of it, and some lie between.", "The hybrid's gaps of these glasses can miss those of real films by about 2 eV either way. Silica's is 9.9 eV against a measured 8.9 (Afanas'ev and Stesmans, 2000)."], "this_stack": {"electron_barrier_ev": null, "hole_barrier_ev": null, "r2scan_gap_at_one_k_point_ev": 0.006}, "mean_of_all_stacks": {"electron_barrier_ev": null, "hole_barrier_ev": null, "percent_with_a_gap": 10.0}, "partly_crystallised": false, "strongest_bragg_peak_of_the_cations": 0.161, "mean_atom_of_the_channel_faces": {"bonds_to_insulator_anions": 1.688, "bonds_to_insulator_cations": 0.312, "bonds_along_the_face": 0.25, "share_with_under_four_bonds": 0.062}, "largest_force_left_ev_angstrom": 0.064, "quench_ps": 13.8, "structure_from_learned_potential": {"lattice_angstrom": [[11.361, 0.0, 0.0], [0.0, 11.361, 0.0], [0.0, 0.0, 33.91]], "sites_fractional": [["Ge", 0.9673, 0.0408, 0.419], ["Ge", 0.271, 0.267, 0.4121], ["Ge", 0.9385, 0.4379, 0.4179], ["Ge", 0.2647, 0.8033, 0.4207], ["Ge", 0.5155, 0.9786, 0.4122], ["Ge", 0.756, 0.3101, 0.4156], ["Ge", 0.4806, 0.4929, 0.4161], ["Ge", 0.7737, 0.7382, 0.4166], ["Ge", 0.1134, 0.3709, 0.3778], ["Ge", 0.3893, 0.1224, 0.3759], ["Ge", 0.1086, 0.8996, 0.3824], ["Ge", 0.3611, 0.64, 0.3798], ["Ge", 0.6171, 0.3948, 0.3711], ["Ge", 0.8443, 0.1444, 0.3737], ["Ge", 0.6367, 0.8539, 0.3732], ["Ge", 0.8864, 0.6098, 0.3758], ["Ge", 0.9947, 0.2472, 0.3345], ["Ge", 0.2494, 0.0024, 0.3369], ["Ge", 0.0054, 0.7547, 0.3376], ["Ge", 0.2441, 0.503, 0.3375], ["Ge", 0.503, 0.2521, 0.3338], ["Ge", 0.7464, 0.9965, 0.3338], ["Ge", 0.4957, 0.742, 0.3346], ["Ge", 0.7526, 0.5063, 0.332], ["Ge", 0.125, 0.125, 0.2931], ["Ge", 0.375, 0.375, 0.2931], ["Ge", 0.125, 0.625, 0.2931], ["Ge", 0.375, 0.875, 0.2931], ["Ge", 0.625, 0.125, 0.2931], ["Ge", 0.875, 0.375, 0.2931], ["Ge", 0.625, 0.625, 0.2931], ["Ge", 0.875, 0.875, 0.2931], ["Ge", 0.0, 0.0, 0.2513], ["Ge", 0.25, 0.25, 0.2513], ["Ge", 0.0, 0.5, 0.2513], ["Ge", 0.25, 0.75, 0.2513], ["Ge", 0.5, 0.0, 0.2513], ["Ge", 0.75, 0.25, 0.2513], ["Ge", 0.5, 0.5, 0.2513], ["Ge", 0.75, 0.75, 0.2513], ["Ge", 0.125, 0.375, 0.2094], ["Ge", 0.375, 0.125, 0.2094], ["Ge", 0.125, 0.875, 0.2094], ["Ge", 0.375, 0.625, 0.2094], ["Ge", 0.625, 0.375, 0.2094], ["Ge", 0.875, 0.125, 0.2094], ["Ge", 0.625, 0.875, 0.2094], ["Ge", 0.875, 0.625, 0.2094], ["Ge", 0.0, 0.25, 0.1675], ["Ge", 0.25, 0.0, 0.1675], ["Ge", 0.0, 0.75, 0.1675], ["Ge", 0.25, 0.5, 0.1675], ["Ge", 0.5, 0.25, 0.1675], ["Ge", 0.75, 0.0, 0.1675], ["Ge", 0.5, 0.75, 0.1675], ["Ge", 0.75, 0.5, 0.1675], ["Ge", 0.125, 0.125, 0.1256], ["Ge", 0.375, 0.375, 0.1256], ["Ge", 0.125, 0.625, 0.1256], ["Ge", 0.375, 0.875, 0.1256], ["Ge", 0.625, 0.125, 0.1256], ["Ge", 0.875, 0.375, 0.1256], ["Ge", 0.625, 0.625, 0.1256], ["Ge", 0.875, 0.875, 0.1256], ["Ge", 0.9927, 0.0098, 0.0812], ["Ge", 0.2552, 0.2445, 0.082], ["Ge", 0.0109, 0.4938, 0.0845], ["Ge", 0.2398, 0.7603, 0.0856], ["Ge", 0.5017, 0.0015, 0.0806], ["Ge", 0.7514, 0.2483, 0.0815], ["Ge", 0.5037, 0.5053, 0.0838], ["Ge", 0.7524, 0.743, 0.0824], ["Ge", 0.1191, 0.3573, 0.0402], ["Ge", 0.3868, 0.1381, 0.0351], ["Ge", 0.1227, 0.8869, 0.0414], ["Ge", 0.375, 0.6433, 0.0485], ["Ge", 0.6497, 0.3969, 0.0417], ["Ge", 0.8627, 0.1231, 0.0327], ["Ge", 0.613, 0.8553, 0.0408], ["Ge", 0.8947, 0.6216, 0.0425], ["Ge", 0.9716, 0.2749, 0.9906], ["Ge", 0.263, 0.9953, 0.9972], ["Ge", 0.9855, 0.7754, 0.9983], ["Ge", 0.2646, 0.4945, 0.0133], ["Ge", 0.5093, 0.3051, 0.9967], ["Ge", 0.7414, 0.9589, 0.9962], ["Ge", 0.4613, 0.766, 0.9933], ["Ge", 0.8253, 0.4672, 0.9989], ["O", 0.1411, 0.6387, 0.9095], ["N", 0.2363, 0.2432, 0.465], ["B", 0.8662, 0.4153, 0.6805], ["Si", 0.1829, 0.7617, 0.5113], ["N", 0.8056, 0.4844, 0.7026], ["Si", 0.7713, 0.4566, 0.7496], ["Si", 0.8758, 0.4859, 0.5106], ["N", 0.8168, 0.7359, 0.4643], ["Si", 0.9342, 0.1879, 0.6779], ["B", 0.6301, 0.0579, 0.537], ["N", 0.1527, 0.4453, 0.6418], ["Si", 0.7029, 0.6602, 0.8707], ["N", 0.9004, 0.0655, 0.6514], ["N", 0.867, 0.8748, 0.9778], ["Si", 0.4427, 0.8741, 0.7755], ["N", 0.2314, 0.0028, 0.6994], ["O", 0.2772, 0.1799, 0.6456], ["O", 0.6385, 0.4946, 0.764], ["O", 0.7317, 0.4913, 0.5054], ["O", 0.1817, 0.0627, 0.7678], ["N", 0.6053, 0.1769, 0.5187], ["O", 0.1329, 0.7765, 0.7151], ["O", 0.2669, 0.4635, 0.4985], ["Si", 0.5259, 0.4065, 0.7677], ["Si", 0.8043, 0.9488, 0.6651], ["N", 0.1251, 0.0844, 0.8743], ["N", 0.1524, 0.0709, 0.562], ["N", 0.7229, 0.9486, 0.8787], ["Si", 0.1463, 0.3764, 0.8331], ["B", 0.7744, 0.2039, 0.7438], ["O", 0.9449, 0.4548, 0.4698], ["N", 0.6681, 0.9293, 0.6459], ["B", 0.4469, 0.7457, 0.702], ["O", 0.7807, 0.3692, 0.9109], ["Si", 0.1106, 0.1773, 0.4817], ["O", 0.0121, 0.6426, 0.8208], ["N", 0.4935, 0.6576, 0.9574], ["O", 0.4453, 0.7296, 0.7949], ["O", 0.0813, 0.1939, 0.6715], ["N", 0.5568, 0.8955, 0.7398], ["N", 0.5243, 0.8521, 0.7015], ["Si", 0.1281, 0.7818, 0.9089], ["O", 0.0745, 0.4712, 0.9446], ["N", 0.4621, 0.99, 0.8988], ["Si", 0.0644, 0.3375, 0.6346], ["O", 0.8496, 0.808, 0.8297], ["Si", 0.2084, 0.9368, 0.5901], ["B", 0.4051, 0.8131, 0.4685], ["N", 0.3987, 0.8953, 0.4361], ["Si", 0.2852, 0.4711, 0.6222], ["Si", 0.6174, 0.0068, 0.9122], ["N", 0.2538, 0.5717, 0.9653], ["B", 0.2102, 0.1487, 0.8509], ["N", 0.7948, 0.9529, 0.7169], ["N", 0.2204, 0.0383, 0.945], ["O", 0.9131, 0.3943, 0.5449], ["O", 0.8644, 0.5141, 0.7805], ["O", 0.0037, 0.9895, 0.737], ["Si", 0.401, 0.5474, 0.9518], ["O", 0.4054, 0.1599, 0.5451], ["N", 0.0508, 0.2348, 0.9411], ["B", 0.1382, 0.6796, 0.7386], ["B", 0.2498, 0.0034, 0.7416], ["O", 0.449, 0.3162, 0.5029], ["Si", 0.4428, 0.0856, 0.5848], ["O", 0.9993, 0.0568, 0.8013], ["N", 0.5663, 0.5349, 0.4626], ["O", 0.3399, 0.9983, 0.5971], ["O", 0.8665, 0.9695, 0.4526], ["O", 0.711, 0.9878, 0.5169], ["Si", 0.7882, 0.5138, 0.9149], ["B", 0.0989, 0.1806, 0.5622], ["O", 0.4667, 0.1846, 0.6184], ["Si", 0.0996, 0.3569, 0.9166], ["N", 0.6665, 0.1353, 0.7496], ["N", 0.3712, 0.8905, 0.9731], ["Si", 0.2525, 0.8514, 0.7055], ["O", 0.4524, 0.9522, 0.8151], ["N", 0.3153, 0.8952, 0.751], ["N", 0.9471, 0.0172, 0.9243], ["B", 0.374, 0.2466, 0.6348], ["Si", 0.7238, 0.874, 0.8353], ["Si", 0.8286, 0.0725, 0.8924], ["O", 0.5572, 0.1326, 0.8452], ["N", 0.2883, 0.7614, 0.4737], ["N", 0.3954, 0.4794, 0.7784], ["O", 0.9164, 0.6145, 0.5242], ["N", 0.886, 0.1582, 0.8586], ["Si", 0.3783, 0.6121, 0.7564], ["B", 0.5634, 0.2527, 0.8379], ["O", 0.6341, 0.9533, 0.9562], ["O", 0.0405, 0.6143, 0.7446], ["Si", 0.5067, 0.6301, 0.4966], ["N", 0.4104, 0.4774, 0.9072], ["N", 0.9246, 0.3308, 0.6589], ["Si", 0.2998, 0.5423, 0.5381], ["O", 0.703, 0.9444, 0.7949], ["O", 0.199, 0.6447, 0.5373], ["N", 0.6468, 0.5532, 0.8968], ["O", 0.2777, 0.4535, 0.5741], ["B", 0.5797, 0.2272, 0.7603], ["N", 0.5695, 0.0108, 0.5709], ["O", 0.0272, 0.1694, 0.4419], ["N", 0.5802, 0.3336, 0.8705], ["N", 0.0582, 0.2364, 0.5238], ["Si", 0.6633, 0.282, 0.9118], ["N", 0.0478, 0.2699, 0.5891], ["Si", 0.1806, 0.0865, 0.6613], ["B", 0.3137, 0.4198, 0.8882], ["B", 0.1538, 0.9992, 0.5275], ["O", 0.7771, 0.3151, 0.7575], ["O", 0.2434, 0.3468, 0.9103], ["B", 0.986, 0.9711, 0.6401], ["O", 0.7808, 0.1641, 0.4768], ["N", 0.8444, 0.6307, 0.8791], ["N", 0.1109, 0.984, 0.6312], ["O", 0.2534, 0.8041, 0.6067], ["N", 0.8214, 0.563, 0.9584], ["N", 0.3398, 0.768, 0.6788], ["B", 0.9992, 0.3136, 0.5515], ["Si", 0.331, 0.3533, 0.4791], ["O", 0.6302, 0.0209, 0.4454], ["O", 0.4034, 0.4283, 0.9865], ["N", 0.5012, 0.8173, 0.6271], ["N", 0.6694, 0.3304, 0.4634], ["Si", 0.4447, 0.048, 0.8517], ["O", 0.3775, 0.3653, 0.6362], ["N", 0.4693, 0.6432, 0.7218], ["Si", 0.0183, 0.1386, 0.8411], ["O", 0.9157, 0.8699, 0.644], ["B", 0.6833, 0.2285, 0.4887], ["O", 0.5113, 0.766, 0.481], ["N", 0.0472, 0.8256, 0.9487], ["O", 0.134, 0.0358, 0.4895], ["Si", 0.7488, 0.025, 0.4723], ["B", 0.5642, 0.8698, 0.662], ["N", 0.701, 0.1379, 0.9134], ["Si", 0.5325, 0.4776, 0.8785], ["B", 0.0632, 0.0389, 0.7691], ["B", 0.3802, 0.4912, 0.8215], ["N", 0.4808, 0.5619, 0.8387], ["N", 0.1826, 0.8832, 0.5402], ["Si", 0.9226, 0.7351, 0.4986], ["N", 0.3745, 0.3819, 0.4308], ["N", 0.4363, 0.5959, 0.5349], ["O", 0.2417, 0.6479, 0.7577], ["N", 0.8789, 0.1587, 0.7237], ["N", 0.7044, 0.8033, 0.5734], ["O", 0.3275, 0.1271, 0.8472], ["Si", 0.3335, 0.9401, 0.9266], ["N", 0.1422, 0.2297, 0.8263], ["N", 0.6254, 0.7429, 0.839], ["B", 0.9491, 0.9102, 0.9474], ["O", 0.0584, 0.7564, 0.4853], ["O", 0.5355, 0.3057, 0.7317], ["O", 0.5767, 0.3074, 0.9494], ["N", 0.5502, 0.2851, 0.7975], ["B", 0.4852, 0.2202, 0.5233], ["O", 0.0604, 0.3983, 0.8721], ["B", 0.1542, 0.5632, 0.9405], ["B", 0.7989, 0.8235, 0.5542], ["B", 0.6532, 0.4505, 0.4778], ["Si", 0.3608, 0.7442, 0.6303], ["Si", 0.6116, 0.8851, 0.5992], ["Si", 0.0878, 0.0905, 0.9232], ["Si", 0.679, 0.982, 0.7492], ["B", 0.8946, 0.0294, 0.7275], ["O", 0.0894, 0.4426, 0.7954], ["Si", 0.9412, 0.7204, 0.8522], ["O", 0.8941, 0.8352, 0.5331], ["N", 0.2914, 0.4327, 0.8452], ["O", 0.0404, 0.8036, 0.8716], ["O", 0.3518, 0.6005, 0.6255], ["B", 0.5178, 0.6787, 0.8252], ["O", 0.2573, 0.8434, 0.9004], ["Si", 0.0007, 0.5502, 0.7853]]}, "structure_after_r2scan": {"lattice_angstrom": [[11.361, 0.0, 0.0], [0.0, 11.361, 0.0], [0.0, 0.0, 33.91]], "sites_fractional": [["Ge", 0.9692, 0.031, 0.4211], ["Ge", 0.2742, 0.2595, 0.4139], ["Ge", 0.94, 0.4261, 0.4193], ["Ge", 0.2669, 0.7956, 0.4227], ["Ge", 0.5156, 0.9694, 0.4148], ["Ge", 0.7564, 0.3002, 0.4174], ["Ge", 0.4821, 0.4847, 0.4192], ["Ge", 0.777, 0.7309, 0.4188], ["Ge", 0.1161, 0.3646, 0.3792], ["Ge", 0.3913, 0.1165, 0.3772], ["Ge", 0.1109, 0.8929, 0.3837], ["Ge", 0.3643, 0.6343, 0.3816], ["Ge", 0.6182, 0.3894, 0.373], ["Ge", 0.848, 0.1377, 0.3759], ["Ge", 0.6375, 0.85, 0.3741], ["Ge", 0.8889, 0.6028, 0.3771], ["Ge", 0.9939, 0.246, 0.335], ["Ge", 0.2494, 0.0003, 0.3373], ["Ge", 0.0031, 0.7514, 0.338], ["Ge", 0.2439, 0.5001, 0.3383], ["Ge", 0.5019, 0.2502, 0.3346], ["Ge", 0.7458, 0.9953, 0.3346], ["Ge", 0.4948, 0.7398, 0.3351], ["Ge", 0.751, 0.5042, 0.3329], ["Ge", 0.125, 0.125, 0.2931], ["Ge", 0.375, 0.375, 0.2931], ["Ge", 0.125, 0.625, 0.2931], ["Ge", 0.375, 0.875, 0.2931], ["Ge", 0.625, 0.125, 0.2931], ["Ge", 0.875, 0.375, 0.2931], ["Ge", 0.625, 0.625, 0.2931], ["Ge", 0.875, 0.875, 0.2931], ["Ge", 0.0, 0.0, 0.2513], ["Ge", 0.25, 0.25, 0.2513], ["Ge", 0.0, 0.5, 0.2513], ["Ge", 0.25, 0.75, 0.2513], ["Ge", 0.5, 0.0, 0.2513], ["Ge", 0.75, 0.25, 0.2513], ["Ge", 0.5, 0.5, 0.2513], ["Ge", 0.75, 0.75, 0.2513], ["Ge", 0.125, 0.375, 0.2094], ["Ge", 0.375, 0.125, 0.2094], ["Ge", 0.125, 0.875, 0.2094], ["Ge", 0.375, 0.625, 0.2094], ["Ge", 0.625, 0.375, 0.2094], ["Ge", 0.875, 0.125, 0.2094], ["Ge", 0.625, 0.875, 0.2094], ["Ge", 0.875, 0.625, 0.2094], ["Ge", 0.0, 0.25, 0.1675], ["Ge", 0.25, 0.0, 0.1675], ["Ge", 0.0, 0.75, 0.1675], ["Ge", 0.25, 0.5, 0.1675], ["Ge", 0.5, 0.25, 0.1675], ["Ge", 0.75, 0.0, 0.1675], ["Ge", 0.5, 0.75, 0.1675], ["Ge", 0.75, 0.5, 0.1675], ["Ge", 0.125, 0.125, 0.1256], ["Ge", 0.375, 0.375, 0.1256], ["Ge", 0.125, 0.625, 0.1256], ["Ge", 0.375, 0.875, 0.1256], ["Ge", 0.625, 0.125, 0.1256], ["Ge", 0.875, 0.375, 0.1256], ["Ge", 0.625, 0.625, 0.1256], ["Ge", 0.875, 0.875, 0.1256], ["Ge", 0.9919, 0.0072, 0.0816], ["Ge", 0.2548, 0.244, 0.0827], ["Ge", 0.0101, 0.4942, 0.0852], ["Ge", 0.2405, 0.7586, 0.0866], ["Ge", 0.5009, 0.0004, 0.0813], ["Ge", 0.7507, 0.2478, 0.0821], ["Ge", 0.5047, 0.5039, 0.0842], ["Ge", 0.7513, 0.7433, 0.083], ["Ge", 0.1148, 0.3532, 0.041], ["Ge", 0.3827, 0.133, 0.0356], ["Ge", 0.1197, 0.8806, 0.0423], ["Ge", 0.3722, 0.6383, 0.0491], ["Ge", 0.6485, 0.3945, 0.0417], ["Ge", 0.8591, 0.1192, 0.0335], ["Ge", 0.6067, 0.8506, 0.0415], ["Ge", 0.8877, 0.6158, 0.0435], ["Ge", 0.9675, 0.2696, 0.9922], ["Ge", 0.2589, 0.9888, 0.999], ["Ge", 0.9798, 0.7693, 0.0003], ["Ge", 0.2612, 0.4885, 0.0151], ["Ge", 0.5063, 0.2999, 0.9989], ["Ge", 0.7364, 0.9542, 0.9979], ["Ge", 0.4567, 0.7574, 0.9943], ["Ge", 0.8238, 0.4606, 0.9994], ["O", 0.1353, 0.6281, 0.9114], ["N", 0.2404, 0.2307, 0.4666], ["B", 0.8588, 0.3993, 0.6801], ["Si", 0.1834, 0.7466, 0.5127], ["N", 0.797, 0.467, 0.7024], ["Si", 0.7668, 0.4409, 0.7496], ["Si", 0.8801, 0.4701, 0.5122], ["N", 0.816, 0.7251, 0.467], ["Si", 0.9297, 0.172, 0.6785], ["B", 0.632, 0.0406, 0.5388], ["N", 0.1537, 0.4249, 0.6464], ["Si", 0.6987, 0.6438, 0.8693], ["N", 0.8998, 0.0449, 0.6541], ["N", 0.8622, 0.8693, 0.9807], ["Si", 0.4334, 0.8579, 0.7779], ["N", 0.2248, 0.9917, 0.702], ["O", 0.2761, 0.1645, 0.6478], ["O", 0.6345, 0.4788, 0.7651], ["O", 0.7362, 0.4732, 0.5072], ["O", 0.1746, 0.0466, 0.7712], ["N", 0.6069, 0.1601, 0.5211], ["O", 0.1276, 0.7642, 0.7153], ["O", 0.2707, 0.4491, 0.5013], ["Si", 0.5218, 0.3911, 0.7687], ["Si", 0.8052, 0.9273, 0.6668], ["N", 0.1183, 0.0748, 0.8763], ["N", 0.1538, 0.0538, 0.5644], ["N", 0.7154, 0.9379, 0.8801], ["Si", 0.1417, 0.3658, 0.8342], ["B", 0.7701, 0.1898, 0.744], ["O", 0.9501, 0.4425, 0.4712], ["N", 0.6696, 0.9056, 0.6473], ["B", 0.4433, 0.7265, 0.703], ["O", 0.7739, 0.3586, 0.9137], ["Si", 0.1159, 0.1637, 0.4836], ["O", 0.0056, 0.6342, 0.8199], ["N", 0.4899, 0.6497, 0.9584], ["O", 0.4402, 0.7178, 0.796], ["O", 0.0774, 0.1792, 0.6718], ["N", 0.5488, 0.8819, 0.7402], ["N", 0.5273, 0.829, 0.7042], ["Si", 0.1194, 0.7705, 0.9104], ["O", 0.0716, 0.4602, 0.9467], ["N", 0.4549, 0.9782, 0.9006], ["Si", 0.0642, 0.3185, 0.637], ["O", 0.8418, 0.7968, 0.8314], ["Si", 0.209, 0.9206, 0.5914], ["B", 0.4061, 0.8002, 0.4707], ["N", 0.4, 0.8864, 0.4394], ["Si", 0.2834, 0.4527, 0.6249], ["Si", 0.6108, 0.9965, 0.9135], ["N", 0.2495, 0.5632, 0.9671], ["B", 0.2034, 0.1373, 0.8523], ["N", 0.7905, 0.9361, 0.7186], ["N", 0.2127, 0.0277, 0.9472], ["O", 0.9192, 0.3795, 0.5465], ["O", 0.8587, 0.4995, 0.7809], ["O", 0.9975, 0.9754, 0.7398], ["Si", 0.3967, 0.5397, 0.9528], ["O", 0.4079, 0.1439, 0.5482], ["N", 0.0455, 0.2262, 0.9435], ["B", 0.1312, 0.665, 0.7376], ["B", 0.2415, 0.99, 0.7442], ["O", 0.4509, 0.3015, 0.5063], ["Si", 0.4445, 0.0674, 0.5872], ["O", 0.9906, 0.0465, 0.8036], ["N", 0.5667, 0.5204, 0.4667], ["O", 0.3415, 0.9802, 0.5999], ["O", 0.8696, 0.9566, 0.4544], ["O", 0.7143, 0.9717, 0.5191], ["Si", 0.7822, 0.5036, 0.9155], ["B", 0.1024, 0.1646, 0.5641], ["O", 0.4678, 0.1642, 0.6219], ["Si", 0.0955, 0.3471, 0.9181], ["N", 0.662, 0.121, 0.751], ["N", 0.3645, 0.882, 0.9753], ["Si", 0.2471, 0.8404, 0.7068], ["O", 0.4455, 0.9404, 0.8165], ["N", 0.3084, 0.8815, 0.753], ["N", 0.9394, 0.0086, 0.9262], ["B", 0.3743, 0.2288, 0.6365], ["Si", 0.7151, 0.8612, 0.8366], ["Si", 0.8214, 0.0631, 0.8935], ["O", 0.5501, 0.1206, 0.8477], ["N", 0.2887, 0.7485, 0.4752], ["N", 0.3897, 0.4624, 0.7793], ["O", 0.9173, 0.5996, 0.526], ["N", 0.8804, 0.1528, 0.8615], ["Si", 0.3678, 0.587, 0.7536], ["B", 0.558, 0.2403, 0.8397], ["O", 0.6281, 0.9466, 0.9583], ["O", 0.0332, 0.6009, 0.7443], ["Si", 0.5063, 0.6173, 0.5002], ["N", 0.4049, 0.468, 0.9086], ["N", 0.9208, 0.3144, 0.6598], ["Si", 0.2996, 0.5289, 0.5407], ["O", 0.6923, 0.9291, 0.7958], ["O", 0.1972, 0.6296, 0.5389], ["N", 0.6415, 0.5425, 0.8978], ["O", 0.2745, 0.4411, 0.5769], ["B", 0.5754, 0.2121, 0.762], ["N", 0.5712, 0.9928, 0.5732], ["O", 0.0299, 0.1574, 0.4445], ["N", 0.5731, 0.3218, 0.8724], ["N", 0.0654, 0.2218, 0.526], ["Si", 0.6566, 0.2713, 0.9134], ["N", 0.0508, 0.2538, 0.5912], ["Si", 0.1782, 0.0716, 0.6623], ["B", 0.3085, 0.4092, 0.8895], ["B", 0.1573, 0.9842, 0.5293], ["O", 0.7727, 0.3002, 0.7585], ["O", 0.2389, 0.337, 0.9123], ["B", 0.9866, 0.9511, 0.6421], ["O", 0.7831, 0.1499, 0.4795], ["N", 0.8398, 0.6154, 0.8788], ["N", 0.1109, 0.9654, 0.6334], ["O", 0.2526, 0.7864, 0.6084], ["N", 0.8213, 0.555, 0.9586], ["N", 0.3386, 0.7582, 0.6809], ["B", 0.0054, 0.299, 0.5532], ["Si", 0.3352, 0.3398, 0.4815], ["O", 0.632, 0.0068, 0.4481], ["O", 0.4014, 0.4236, 0.9893], ["N", 0.5013, 0.7969, 0.6291], ["N", 0.6688, 0.3144, 0.4653], ["Si", 0.4374, 0.0359, 0.8531], ["O", 0.3787, 0.3477, 0.6376], ["N", 0.4647, 0.6226, 0.7214], ["Si", 0.0107, 0.1292, 0.8428], ["O", 0.9168, 0.8491, 0.6468], ["B", 0.684, 0.2124, 0.4907], ["O", 0.5109, 0.7526, 0.4838], ["N", 0.0385, 0.8148, 0.9502], ["O", 0.1395, 0.0225, 0.4913], ["Si", 0.7514, 0.0109, 0.4744], ["B", 0.5664, 0.8477, 0.663], ["N", 0.6944, 0.1276, 0.9154], ["Si", 0.5266, 0.467, 0.8793], ["B", 0.0555, 0.026, 0.7715], ["B", 0.375, 0.4788, 0.8223], ["N", 0.4757, 0.5491, 0.8391], ["N", 0.1853, 0.8676, 0.5419], ["Si", 0.9235, 0.7208, 0.501], ["N", 0.3782, 0.3719, 0.4337], ["N", 0.4349, 0.5867, 0.5388], ["O", 0.2348, 0.6309, 0.7565], ["N", 0.8738, 0.1432, 0.7243], ["N", 0.7022, 0.7793, 0.5749], ["O", 0.3209, 0.1155, 0.8492], ["Si", 0.3258, 0.9295, 0.9284], ["N", 0.1353, 0.2193, 0.8284], ["N", 0.6189, 0.7302, 0.8397], ["B", 0.9419, 0.9019, 0.949], ["O", 0.0581, 0.7439, 0.4872], ["O", 0.5294, 0.2892, 0.7333], ["O", 0.5712, 0.2977, 0.9515], ["N", 0.5469, 0.2712, 0.7993], ["B", 0.4874, 0.2035, 0.5259], ["O", 0.0571, 0.3892, 0.8737], ["B", 0.1499, 0.5529, 0.9421], ["B", 0.7967, 0.8049, 0.556], ["B", 0.6551, 0.4352, 0.4802], ["Si", 0.3588, 0.7266, 0.6319], ["Si", 0.6119, 0.8646, 0.6001], ["Si", 0.0803, 0.0811, 0.9247], ["Si", 0.675, 0.9692, 0.75], ["B", 0.8898, 0.0145, 0.7284], ["O", 0.084, 0.4332, 0.797], ["Si", 0.9348, 0.7074, 0.8523], ["O", 0.8944, 0.8188, 0.5363], ["N", 0.2862, 0.4219, 0.8467], ["O", 0.0323, 0.7899, 0.8731], ["O", 0.349, 0.5829, 0.6304], ["B", 0.5123, 0.6654, 0.8252], ["O", 0.2486, 0.8327, 0.9029], ["Si", 0.9941, 0.5383, 0.7851]]}, "definitions": "The barrier for holes is the channel's valence edge less the insulator's, and that for electrons is the insulator's conduction edge less the channel's. By our own rule, the glass's valence edge passes over one filled level for every 20 anions, which in oxides usually puts it 0.2 to 0.7 eV under the highest, and with nitrogen can put it further. Its conduction edge passes over up to as many empty levels that are spread over fewer than ten atoms.", "notes_on_the_results": {"why_null": "Most of this design's stacks have no gap, so charge can cross their interfaces and pin the line-up. The mean barriers are left null, as are those of each stack with no gap."}, "run_times": ["r²SCAN and HSE06 on the channel's crystal in our DFT code (8 atoms): 44 s on 16 vCPUs (Intel Xeon).", "melt, quench and vibrations of the glass with PET-MAD, 6 runs (134 atoms): 2,565 to 3,136 s each on 4 vCPUs (AMD EPYC).", "r²SCAN relaxation of the glass in our DFT code, 6 runs (134 atoms): 119 to 272 s each on 16 vCPUs (AMD EPYC).", "levels of the glass in our DFT code, once with HSE06 and twice with dielectric-dependent PBE0, 6 runs (134 atoms): 158 to 208 s each on 16 vCPUs (AMD EPYC).", "melt and quench of the insulator on the channel with PET-MAD, 10 runs (264 atoms): 632 to 1,518 s each on 16 vCPUs (AMD EPYC, Intel Xeon).", "r²SCAN relaxation of the stack in our DFT code, 10 runs (264 atoms): 298 to 759 s each on 16 vCPUs (AMD EPYC, Intel Xeon)."]}